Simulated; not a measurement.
{"series": "A film of tetragonal (P4mm) PbTiO₃ (001), 17 cation planes thick, at the polar bulk's lattice, between Ag(001) electrodes", "what_changes": "the film's endings", "about": "These values are gathered from the members' own records, and the series may have further members that aren't given here. A pair of members is compared in the methods that have both. The methods disagree on it if two put it in opposite orders, each by more than any stated margin, and it's otherwise too close to tell if one is within that margin. Signs are counted likewise. A percentage is null where the mean size is within the margin. Agreement between methods doesn't show that they're right.", "quantities": [{"quantity": "the electron barrier at the top electrode, with the polarisation pointing towards it, with HSE06's band edges, in eV", "methods_and_checks": ["Each is a shorted, periodic stack at 0 K, relaxed in r²SCAN+rVV10 in VASP from one domain, with interfaces that the learned potential PET-MAD proposed. The other methods are single points on that structure. The electrodes are strained onto the film, by amounts and in cells that can differ between members. An alloy is one ordered arrangement. A stack with an electrode of pure Fe, Co or Ni has collinear spin, and any other has no spin, even if it's magnetic. A barrier is the distance from the Fermi level to the film's band edge, extrapolated to its outermost cations along the straight line of the electrostatic potential at its middle's atoms, whose slope is the field. In a polar (001) fluorite that line is fitted with a tail from each face, which falls to 31% a plane, so its field is the one that the middle would have without the faces' distortions. The values with HSE06's edges are r²SCAN+rVV10's, moved by HSE06's shift of the edge in the film's bulk, so for one bulk their changes are r²SCAN+rVV10's own. These ideal interfaces miss our marks against measured ones, which are rough, oxidised and full of defects. Our 52 barriers with HSE06's edges are a mean of 0.6 eV (28%) off, counting three that we couldn't calculate as wholly wrong, and their changes between electrodes 0.47 eV (94%), with 71% of signs right. In GaN the Fermi level always came out too near the valence band, by up to 1.2 eV. In our own tests, HSE06 in the whole stack differed from its edges alone by a mean of 0.15 eV, and by up to 0.7 (25%). An electrode twice as thick moved two stacks' barriers by up to 0.07 eV (3%), and Quantum ESPRESSO matched VASP's PBEsol barriers to a mean of 0.01 eV (under 1%). Faces of nearly the same energy can have very different barriers, and the search can miss a lower one. Between HfO₂, Hf₀.₅Zr₀.₅O₂ and ZrO₂ on one electrode, beyond the usual shift between those films, 30% of the barriers differed by over 0.25 eV (14% of their mean), and the worst by 2.5 eV, which can reverse the change on switching. So such a difference may come from the face that was found, and not from the film or electrode."]}, {"quantity": "the electron barrier at the top electrode, with the polarisation pointing towards it, in eV", "methods_and_checks": ["Each is a shorted, periodic stack at 0 K, relaxed in r²SCAN+rVV10 in VASP from one domain, with interfaces that the learned potential PET-MAD proposed. The other methods are single points on that structure. The electrodes are strained onto the film, by amounts and in cells that can differ between members. An alloy is one ordered arrangement. A stack with an electrode of pure Fe, Co or Ni has collinear spin, and any other has no spin, even if it's magnetic. A barrier is the distance from the Fermi level to the film's band edge, extrapolated to its outermost cations along the straight line of the electrostatic potential at its middle's atoms, whose slope is the field. In a polar (001) fluorite that line is fitted with a tail from each face, which falls to 31% a plane, so its field is the one that the middle would have without the faces' distortions. These ideal interfaces miss our marks against measured ones, which are rough, oxidised and full of defects. Our 52 barriers with HSE06's edges are a mean of 0.6 eV (28%) off, counting three that we couldn't calculate as wholly wrong, and their changes between electrodes 0.47 eV (94%), with 71% of signs right. In GaN the Fermi level always came out too near the valence band, by up to 1.2 eV. In our own tests, HSE06 in the whole stack differed from its edges alone by a mean of 0.15 eV, and by up to 0.7 (25%). An electrode twice as thick moved two stacks' barriers by up to 0.07 eV (3%), and Quantum ESPRESSO matched VASP's PBEsol barriers to a mean of 0.01 eV (under 1%). Faces of nearly the same energy can have very different barriers, and the search can miss a lower one. Between HfO₂, Hf₀.₅Zr₀.₅O₂ and ZrO₂ on one electrode, beyond the usual shift between those films, 30% of the barriers differed by over 0.25 eV (14% of their mean), and the worst by 2.5 eV, which can reverse the change on switching. So such a difference may come from the face that was found, and not from the film or electrode."], "members": [{"member": "ending in PbO", "note": "It has doubts on the k-mesh and carriers that may spill into the film in r²SCAN+rVV10.", "r²SCAN+rVV10": 0.1, "PBEsol": 0.03, "LDA": -0.03, "RPBE": 0.02, "TASK": 0.11}, {"member": "ending in TiO₂", "note": "It has doubts on the k-mesh. ", "r²SCAN+rVV10": -0.52, "PBEsol": -0.52, "LDA": -0.51, "RPBE": -0.51, "TASK": -0.53}], "agreement": {"margin": 0.05, "all methods": {"on_each_member's_sign": {"agree": 1, "disagree": 0, "too_close_to_tell": 1}, "on_each_pair's_order": {"agree": 1, "disagree": 0}}, "PBEsol against r²SCAN+rVV10": {"on_each_member's_sign": {"agree": 1, "disagree": 0, "too_close_to_tell": 1}, "on_each_pair's_order": {"agree": 1, "disagree": 0}, "mean_difference": -0.035, "mean_absolute_difference_as_percent_of_the_mean_size": 11.3, "mean_absolute_difference_in_changes_between_members_as_percent_of_their_mean_size": 11.3}, "LDA against r²SCAN+rVV10": {"on_each_member's_sign": {"agree": 1, "disagree": 0, "too_close_to_tell": 1}, "on_each_pair's_order": {"agree": 1, "disagree": 0}, "mean_difference": -0.06, "mean_absolute_difference_as_percent_of_the_mean_size": 22.6, "mean_absolute_difference_in_changes_between_members_as_percent_of_their_mean_size": 22.6}, "RPBE against r²SCAN+rVV10": {"on_each_member's_sign": {"agree": 1, "disagree": 0, "too_close_to_tell": 1}, "on_each_pair's_order": {"agree": 1, "disagree": 0}, "mean_difference": -0.035, "mean_absolute_difference_as_percent_of_the_mean_size": 14.5, "mean_absolute_difference_in_changes_between_members_as_percent_of_their_mean_size": 14.5}, "TASK against r²SCAN+rVV10": {"on_each_member's_sign": {"agree": 2, "disagree": 0}, "on_each_pair's_order": {"agree": 1, "disagree": 0}, "mean_difference": 0.0, "mean_absolute_difference_as_percent_of_the_mean_size": 3.2, "mean_absolute_difference_in_changes_between_members_as_percent_of_their_mean_size": 3.2}}}, {"quantity": "the electron barrier at the top electrode, with the polarisation pointing away from it, with HSE06's band edges, in eV", "methods_and_checks": ["Each is a shorted, periodic stack at 0 K, relaxed in r²SCAN+rVV10 in VASP from one domain, with interfaces that the learned potential PET-MAD proposed. The other methods are single points on that structure. The electrodes are strained onto the film, by amounts and in cells that can differ between members. An alloy is one ordered arrangement. A stack with an electrode of pure Fe, Co or Ni has collinear spin, and any other has no spin, even if it's magnetic. A barrier is the distance from the Fermi level to the film's band edge, extrapolated to its outermost cations along the straight line of the electrostatic potential at its middle's atoms, whose slope is the field. In a polar (001) fluorite that line is fitted with a tail from each face, which falls to 31% a plane, so its field is the one that the middle would have without the faces' distortions. The values with HSE06's edges are r²SCAN+rVV10's, moved by HSE06's shift of the edge in the film's bulk, so for one bulk their changes are r²SCAN+rVV10's own. These ideal interfaces miss our marks against measured ones, which are rough, oxidised and full of defects. Our 52 barriers with HSE06's edges are a mean of 0.6 eV (28%) off, counting three that we couldn't calculate as wholly wrong, and their changes between electrodes 0.47 eV (94%), with 71% of signs right. In GaN the Fermi level always came out too near the valence band, by up to 1.2 eV. In our own tests, HSE06 in the whole stack differed from its edges alone by a mean of 0.15 eV, and by up to 0.7 (25%). An electrode twice as thick moved two stacks' barriers by up to 0.07 eV (3%), and Quantum ESPRESSO matched VASP's PBEsol barriers to a mean of 0.01 eV (under 1%). Faces of nearly the same energy can have very different barriers, and the search can miss a lower one. Between HfO₂, Hf₀.₅Zr₀.₅O₂ and ZrO₂ on one electrode, beyond the usual shift between those films, 30% of the barriers differed by over 0.25 eV (14% of their mean), and the worst by 2.5 eV, which can reverse the change on switching. So such a difference may come from the face that was found, and not from the film or electrode."], "members": [{"member": "ending in PbO", "note": "It has doubts on the k-mesh and carriers that may spill into the film in r²SCAN+rVV10.", "HSE06's edges on r²SCAN+rVV10's line-up": 2.05}, {"member": "ending in TiO₂", "note": "It has doubts on the k-mesh. ", "HSE06's edges on r²SCAN+rVV10's line-up": 1.21}]}, {"quantity": "the electron barrier at the top electrode, with the polarisation pointing away from it, in eV", "methods_and_checks": ["Each is a shorted, periodic stack at 0 K, relaxed in r²SCAN+rVV10 in VASP from one domain, with interfaces that the learned potential PET-MAD proposed. The other methods are single points on that structure. The electrodes are strained onto the film, by amounts and in cells that can differ between members. An alloy is one ordered arrangement. A stack with an electrode of pure Fe, Co or Ni has collinear spin, and any other has no spin, even if it's magnetic. A barrier is the distance from the Fermi level to the film's band edge, extrapolated to its outermost cations along the straight line of the electrostatic potential at its middle's atoms, whose slope is the field. In a polar (001) fluorite that line is fitted with a tail from each face, which falls to 31% a plane, so its field is the one that the middle would have without the faces' distortions. These ideal interfaces miss our marks against measured ones, which are rough, oxidised and full of defects. Our 52 barriers with HSE06's edges are a mean of 0.6 eV (28%) off, counting three that we couldn't calculate as wholly wrong, and their changes between electrodes 0.47 eV (94%), with 71% of signs right. In GaN the Fermi level always came out too near the valence band, by up to 1.2 eV. In our own tests, HSE06 in the whole stack differed from its edges alone by a mean of 0.15 eV, and by up to 0.7 (25%). An electrode twice as thick moved two stacks' barriers by up to 0.07 eV (3%), and Quantum ESPRESSO matched VASP's PBEsol barriers to a mean of 0.01 eV (under 1%). Faces of nearly the same energy can have very different barriers, and the search can miss a lower one. Between HfO₂, Hf₀.₅Zr₀.₅O₂ and ZrO₂ on one electrode, beyond the usual shift between those films, 30% of the barriers differed by over 0.25 eV (14% of their mean), and the worst by 2.5 eV, which can reverse the change on switching. So such a difference may come from the face that was found, and not from the film or electrode."], "members": [{"member": "ending in PbO", "note": "It has doubts on the k-mesh and carriers that may spill into the film in r²SCAN+rVV10.", "r²SCAN+rVV10": 1.53, "PBEsol": 1.35, "LDA": 1.3, "RPBE": 1.39, "TASK": 1.82}, {"member": "ending in TiO₂", "note": "It has doubts on the k-mesh. ", "r²SCAN+rVV10": 0.68, "PBEsol": 0.59, "LDA": 0.54, "RPBE": 0.6, "TASK": 0.8}], "agreement": {"margin": 0.05, "all methods": {"on_each_member's_sign": {"agree": 2, "disagree": 0}, "on_each_pair's_order": {"agree": 1, "disagree": 0}}, "PBEsol against r²SCAN+rVV10": {"on_each_member's_sign": {"agree": 2, "disagree": 0}, "on_each_pair's_order": {"agree": 1, "disagree": 0}, "mean_difference": -0.135, "mean_absolute_difference_as_percent_of_the_mean_size": 12.2, "mean_absolute_difference_in_changes_between_members_as_percent_of_their_mean_size": 10.6}, "LDA against r²SCAN+rVV10": {"on_each_member's_sign": {"agree": 2, "disagree": 0}, "on_each_pair's_order": {"agree": 1, "disagree": 0}, "mean_difference": -0.185, "mean_absolute_difference_as_percent_of_the_mean_size": 16.7, "mean_absolute_difference_in_changes_between_members_as_percent_of_their_mean_size": 10.6}, "RPBE against r²SCAN+rVV10": {"on_each_member's_sign": {"agree": 2, "disagree": 0}, "on_each_pair's_order": {"agree": 1, "disagree": 0}, "mean_difference": -0.11, "mean_absolute_difference_as_percent_of_the_mean_size": 10.0, "mean_absolute_difference_in_changes_between_members_as_percent_of_their_mean_size": 7.1}, "TASK against r²SCAN+rVV10": {"on_each_member's_sign": {"agree": 2, "disagree": 0}, "on_each_pair's_order": {"agree": 1, "disagree": 0}, "mean_difference": 0.205, "mean_absolute_difference_as_percent_of_the_mean_size": 18.6, "mean_absolute_difference_in_changes_between_members_as_percent_of_their_mean_size": 20.0}}}, {"quantity": "the upward polarisation in the film's middle, as a share of the bulk's at the same strain, after relaxing from the upward state", "methods_and_checks": ["Each is a shorted, periodic stack at 0 K, relaxed in r²SCAN+rVV10 in VASP from one domain, with interfaces that the learned potential PET-MAD proposed. The other methods are single points on that structure. The electrodes are strained onto the film, by amounts and in cells that can differ between members. An alloy is one ordered arrangement. A stack with an electrode of pure Fe, Co or Ni has collinear spin, and any other has no spin, even if it's magnetic. The barriers' changes on switching also miss our mark. Eight are a mean of 0.7 eV (130%) from measured ones, which is worse than guessing no change. SrRuO₃'s screening length on BaTiO₃ is 2.1 and 3.4 times two measured ones. An electrode twice as thick moved two stacks' changes by 0.05 eV (14 and 10%). Faces of nearly the same energy can have very different barriers, and the search can miss a lower one. Between HfO₂, Hf₀.₅Zr₀.₅O₂ and ZrO₂ on one electrode, beyond the usual shift between those films, 30% of the barriers differed by over 0.25 eV (14% of their mean), and the worst by 2.5 eV, which can reverse the change on switching. So such a difference may come from the face that was found, and not from the film or electrode."], "members": [{"member": "ending in PbO", "note": "It has doubts on the k-mesh and carriers that may spill into the film in r²SCAN+rVV10.", "r²SCAN+rVV10": 0.69}, {"member": "ending in TiO₂", "note": "It has doubts on the k-mesh. ", "r²SCAN+rVV10": 0.67}]}, {"quantity": "the top electrode's electron barrier with the polarisation pointing away from it, less that with it pointing towards it, in eV", "methods_and_checks": ["Each is a shorted, periodic stack at 0 K, relaxed in r²SCAN+rVV10 in VASP from one domain, with interfaces that the learned potential PET-MAD proposed. The other methods are single points on that structure. The electrodes are strained onto the film, by amounts and in cells that can differ between members. An alloy is one ordered arrangement. A stack with an electrode of pure Fe, Co or Ni has collinear spin, and any other has no spin, even if it's magnetic. A barrier is the distance from the Fermi level to the film's band edge, extrapolated to its outermost cations along the straight line of the electrostatic potential at its middle's atoms, whose slope is the field. In a polar (001) fluorite that line is fitted with a tail from each face, which falls to 31% a plane, so its field is the one that the middle would have without the faces' distortions. A cubic electrode on a perovskite starts from one registry in both polarities, and otherwise each polarity has its own lowest interfaces. A change in their bonding can outweigh the imperfect screening, and reverse the sign. The barriers' changes on switching also miss our mark. Eight are a mean of 0.7 eV (130%) from measured ones, which is worse than guessing no change. SrRuO₃'s screening length on BaTiO₃ is 2.1 and 3.4 times two measured ones. An electrode twice as thick moved two stacks' changes by 0.05 eV (14 and 10%). Faces of nearly the same energy can have very different barriers, and the search can miss a lower one. Between HfO₂, Hf₀.₅Zr₀.₅O₂ and ZrO₂ on one electrode, beyond the usual shift between those films, 30% of the barriers differed by over 0.25 eV (14% of their mean), and the worst by 2.5 eV, which can reverse the change on switching. So such a difference may come from the face that was found, and not from the film or electrode."], "members": [{"member": "ending in PbO", "note": "It has doubts on the k-mesh and carriers that may spill into the film in r²SCAN+rVV10.", "r²SCAN+rVV10": 1.43, "PBEsol": 1.32, "RPBE": 1.37, "TASK": 1.71}, {"member": "ending in TiO₂", "note": "It has doubts on the k-mesh. "}]}, {"quantity": "the top electrode's effective screening length, in Å", "methods_and_checks": ["Each is a shorted, periodic stack at 0 K, relaxed in r²SCAN+rVV10 in VASP from one domain, with interfaces that the learned potential PET-MAD proposed. The other methods are single points on that structure. The electrodes are strained onto the film, by amounts and in cells that can differ between members. An alloy is one ordered arrangement. A stack with an electrode of pure Fe, Co or Ni has collinear spin, and any other has no spin, even if it's magnetic. A barrier is the distance from the Fermi level to the film's band edge, extrapolated to its outermost cations along the straight line of the electrostatic potential at its middle's atoms, whose slope is the field. In a polar (001) fluorite that line is fitted with a tail from each face, which falls to 31% a plane, so its field is the one that the middle would have without the faces' distortions. The effective screening length is ε₀ times the barrier's change on switching, over the displacement field's. A cubic electrode on a perovskite starts from one registry in both polarities, and otherwise each polarity has its own lowest interfaces. A change in their bonding can outweigh the imperfect screening, and reverse the sign. The barriers' changes on switching also miss our mark. Eight are a mean of 0.7 eV (130%) from measured ones, which is worse than guessing no change. SrRuO₃'s screening length on BaTiO₃ is 2.1 and 3.4 times two measured ones. An electrode twice as thick moved two stacks' changes by 0.05 eV (14 and 10%). Faces of nearly the same energy can have very different barriers, and the search can miss a lower one. Between HfO₂, Hf₀.₅Zr₀.₅O₂ and ZrO₂ on one electrode, beyond the usual shift between those films, 30% of the barriers differed by over 0.25 eV (14% of their mean), and the worst by 2.5 eV, which can reverse the change on switching. So such a difference may come from the face that was found, and not from the film or electrode."], "members": [{"member": "ending in PbO", "note": "It has doubts on the k-mesh and carriers that may spill into the film in r²SCAN+rVV10.", "r²SCAN+rVV10": 0.105}, {"member": "ending in TiO₂", "note": "It has doubts on the k-mesh. "}]}, {"quantity": "the field along the polarisation, in MV/cm", "methods_and_checks": ["Each is a shorted, periodic stack at 0 K, relaxed in r²SCAN+rVV10 in VASP from one domain, with interfaces that the learned potential PET-MAD proposed. The other methods are single points on that structure. The electrodes are strained onto the film, by amounts and in cells that can differ between members. An alloy is one ordered arrangement. A stack with an electrode of pure Fe, Co or Ni has collinear spin, and any other has no spin, even if it's magnetic. A barrier is the distance from the Fermi level to the film's band edge, extrapolated to its outermost cations along the straight line of the electrostatic potential at its middle's atoms, whose slope is the field. In a polar (001) fluorite that line is fitted with a tail from each face, which falls to 31% a plane, so its field is the one that the middle would have without the faces' distortions. A cubic electrode on a perovskite starts from one registry in both polarities, and otherwise each polarity has its own lowest interfaces. A change in their bonding can outweigh the imperfect screening, and reverse the sign. The barriers' changes on switching also miss our mark. Eight are a mean of 0.7 eV (130%) from measured ones, which is worse than guessing no change. SrRuO₃'s screening length on BaTiO₃ is 2.1 and 3.4 times two measured ones. An electrode twice as thick moved two stacks' changes by 0.05 eV (14 and 10%). Faces of nearly the same energy can have very different barriers, and the search can miss a lower one. Between HfO₂, Hf₀.₅Zr₀.₅O₂ and ZrO₂ on one electrode, beyond the usual shift between those films, 30% of the barriers differed by over 0.25 eV (14% of their mean), and the worst by 2.5 eV, which can reverse the change on switching. So such a difference may come from the face that was found, and not from the film or electrode."], "members": [{"member": "ending in PbO", "note": "It has doubts on the k-mesh and carriers that may spill into the film in r²SCAN+rVV10.", "r²SCAN+rVV10": -4.43, "PBEsol": -4.09, "LDA": -4.12, "RPBE": -4.24, "TASK": -5.3}, {"member": "ending in TiO₂", "note": "It has doubts on the k-mesh. "}]}]}